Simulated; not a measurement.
{"formula": "CuWO4", "space_group": "P-1", "property": "band gap", "method": {"name": "HSE06, without phonons or spin–orbit coupling, but for the values that name the coupling", "program": "dft", "known_error": "In our tests on nine magnetic oxides of copper, HSE06's gap was always wider than the measured one, by 1.4 eV on average."}, "notes": ["Whether the gap is direct is judged in the zone of the magnetic cell, which is twice as large as the crystal's primitive cell and folds its bands.", "Excitations within a partly filled d shell can absorb light far below this gap.", "That is with the moments along c, and is only an estimate, since a magnet's band edges may be other states in the two methods.", "The remaining notes are on the crystal's structure and ground state.", "r²SCAN can choose the wrong magnetic order, or give one to a crystal that really has none."], "values": {"band_gap_eV": 3.52, "gap_type": "indirect", "least_direct_gap_eV": 3.59, "band_gap_with_spin_orbit_eV": 3.5, "sizes_of_the_largest_moments_within_atomic_spheres_μB": {"Cu": 0.77}}, "measured": ["The measured optical gap is 2.3 eV, from a fit that assumes an indirect gap, at room temperature, by optical absorption, on a single crystal, taken here to be of the form with space group P-1 (Lacomba-Perales et al., arXiv:0807.2115, 2008).", "A measured optical gap includes the effect of vibrations, which usually narrow it, by as much as 1 eV in the widest gaps. The exciton's binding lowers it too, and only some calculations include that. It can lie above a calculated one where the gap is indirect or forbidden, or where it is read from a Tauc plot, which depends on the kind of transition that is assumed.", "Measured: band gap 2.3 eV.", "Measured: band gap 2.3 eV (triclinic, wolframite-related, 300 K, optical absorption).", "Measured: ordered moment 0.67 μB (triclinic cuproscheelite, for Cu)."], "structure": {"cell": {"a": 4.721, "b": 4.873, "c": 5.872, "alpha": 87.89, "beta": 82.12, "gamma": 87.03}, "sites": [["Cu", "2i", 0.0066, 0.2471, 0.3448], ["W", "2i", 0.4779, 0.2551, 0.8278], ["O", "2i", 0.2348, 0.9038, 0.3806], ["O", "2i", 0.249, 0.4298, 0.6492], ["O", "2i", 0.2836, 0.9482, 0.9104], ["O", "2i", 0.2852, 0.4295, 0.1202]], "relaxed_in": "r²SCAN", "starting_structure": "a measured one from the Crystallography Open Database"}, "ground_state": {"method": "r²SCAN", "program": "dft", "energy_above_hull_meV_per_atom": 4, "band_gap_eV": 1.27, "band_gap_with_spin_orbit_eV": 1.25, "magnetic_order": "antiferromagnetic"}, "notes_on_the_results": {"notes": ["The gap with spin–orbit coupling is HSE06's, less the 0.02 eV that the coupling takes from the gap in r²SCAN on this structure."]}, "run_times": {"this_property": ["HSE06 single point with band energies (24 atoms, 32 k-points, bands at 2 k-points, spin-polarised): 5.8 min on 16 vCPUs (AMD EPYC)."]}}